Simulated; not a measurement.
{"formula": "RbLuP2O7", "space_group": "P2_1/c", "property": "band gap under pressure", "method": {"name": "r²SCAN, from cells of slightly less and more volume with the shape and atoms relaxed, at 0 K", "program": "dft", "known_error": "In our tests of r²SCAN on nine mostly stiff crystals without moments, the gap's dE/d ln V was on average 1.0 eV from the measured one and its dE/dP 7 meV per GPa, though a soft crystal's error per GPa can be many times that."}, "notes": ["The remaining notes are on the crystal's structure and ground state.", "The gap in r²SCAN is typically 20 to 30% too narrow, by our tests."], "values": {"gap_slope_with_pressure_meV_per_GPa": 89.7, "gap_slope_with_log_volume_eV": -3.36, "least_direct_gap_slope_with_log_volume_eV": -5.11, "hydrostatic_bulk_modulus_GPa": 37.5}, "structure": {"cell": {"a": 7.693, "b": 10.798, "c": 8.637, "beta": 105.54}, "sites": [["Rb", "4e", 0.1868, 0.1792, 0.0594], ["Lu", "4e", 0.2345, 0.5977, 0.2542], ["P", "4e", 0.1305, 0.5997, 0.8199], ["P", "4e", 0.4361, 0.6371, 0.6878], ["O", "4e", 0.0075, 0.5015, 0.7205], ["O", "4e", 0.0777, 0.7285, 0.7514], ["O", "4e", 0.1421, 0.5917, 0.9961], ["O", "4e", 0.3301, 0.569, 0.803], ["O", "4e", 0.3287, 0.6094, 0.5172], ["O", "4e", 0.3779, 0.0786, 0.7681], ["O", "4e", 0.4485, 0.7263, 0.2314]], "relaxed_in": "r²SCAN", "starting_structure": "a calculated one from the Materials Project"}, "ground_state": {"method": "r²SCAN", "program": "dft", "energy_above_hull_meV_per_atom": 0, "band_gap_eV": 5.78, "magnetic_order": "none"}, "notes_on_the_results": {"notes": ["With 2% less and more volume (steps of 0.02 in ln V), and the shape and atoms relaxed, the pressure changes by +0.78 and −0.71 GPa, which is a bulk modulus of 37.5 GPa. Each 1% of volume changes a by 0.56%, b by 0.23% and c by 0.29%, and the angles too.", "The r²SCAN gap changes by +67 meV when squeezed and by −67 meV when stretched, so dE/d ln V is −3.36 eV and dE/dP is 89.7 meV per GPa.", "The least direct gap changes by +103 meV when squeezed and by −102 meV when stretched, so its dE/d ln V is −5.11 eV and its dE/dP is 136.5 meV per GPa."]}, "run_times": {"this_property": ["r²SCAN relaxation in a fixed cell, 7 runs (44 atoms, 60 k-points): from 39 s (5 steps) to 2.3 min (6 steps) on 16 vCPUs, summing to 11 min.", "r²SCAN single point with band energies, 3 runs (44 atoms, 16 k-points, bands at 57 k-points): 24 to 59 s each on 16 vCPUs, summing to 2.2 min.", "Together these used 3.6 vCPU-hours."]}}